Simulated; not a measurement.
{"conductor": "Co (hcp)", "space_group": "P6_3/mmc (194)", "shape": "a free-standing wire along [2-1-10]", "atoms_in_the_bare_cut's_repeat": "Co30", "nominal_diameter_nm_at_PBEsol's_lattice": 1.27, "series": ["The wires of Co (hcp) along [2-1-10]", "Conductors' bare wires of about 1.25 nm in diameter"], "about": "The ballistic conductance counts the channels that are open along the current, with the atoms at rest. It's the most that this perfect periodic structure could pass, with ideal contacts, and isn't a resistivity: a real line conducts far less once it's longer than a mean free path, and roughness can scatter its surface's states most.", "method": "Plane-wave PAW DFT in VASP, in PBEsol, r²SCAN and RPBE, at 450 eV, with the datasets Co, about 11 Å of vacuum and no dipole correction. The structure is PBEsol's, and in r²SCAN and RPBE it's scaled evenly to that method's own bulk volume, without being relaxed again. The self-consistent run, which gives the work function, has a Gaussian smearing of 0.06 eV, and k-points that span 60 Å or more. In its fixed potential we took the bands and their slopes at 78 k-points in PBEsol, on a mesh that is 3 times as fine near the Fermi level. Our own script then continued each level linearly across its cell of that mesh, found the chemical potential at 300 K, and averaged the number of open channels over the electrons' energies. The bulk's values are calculated likewise, along the same direction. The nominal diameter and cross-section are those of a cylinder that holds the conductor's atoms at the bulk's mean volume for an atom. The excess energy is at 0 K, over as much of the bulk crystal as its atoms make. 1 fΩ m² is 10⁻¹⁵ Ω m², and one quantum is 77.5 µS.", "structure_found_by": "Of the round cuts of about this diameter through the crystal, we took the one that breaks the fewest bonds for its girth, by a count of bonds and not by DFT. It keeps PBEsol's bulk lattice along its axis, in the shortest repeat. PBEsol relaxed all its atoms, both as cut and from a shaken start with no symmetry. The shaken one ended no lower, to within 9 meV, so PBEsol then relaxed the other. Longer repeats and other packings weren't searched, so it needn't be the lowest form, and a real wire might reconstruct or break up. PBEsol's relaxation has 0.1 eV of smearing, and k-points that span 40 Å or more. With those it also tried a start with parallel moments and one with mixed signs, and larger moments where a start didn't settle. As in the bulk, it was relaxed with moments, and the lowest state was kept. The other methods start from its moments. Each method's final run also started from larger moments, whose state is taken, with no further relaxation, if it's over 3 meV lower. PBEsol was also searched again with its final run's settings, from parallel and mixed moments, and the lowest settled state is taken if it's over 3 meV lower, in that method alone and with no further relaxation. Another magnetic order may be lower still.", "tests": "Our sums gave free electrons' exact conductance within 1% in one, two and three dimensions, but they can miscount at a node or a small gap, usually upwards, unless the mesh there is very fine. Several metals' bulk conductances are within about 1% of those that a second code, our DFT code, gave by another method, and CoSi's and CuAl2's within 3%. A finer mesh moved most tested bulks' by at most about 1%. In six wires, of Cu, Ru, Mo, NiAl, CoSi and NbAs, a cutoff of 600 eV, 5 Å more vacuum or denser k-points in the self-consistent run moved r²SCAN's conductance by at most 1.3%, its excess energy by 0.2% and its work function by 0.09 eV (2%). Two other settings matter more. ", "lab_check": "The conductance hasn't been checked against measurements. The work functions missed our check, on 24 clean faces of ten elements, in films of 1.5 nm or more, against Derry, Kern and Worth's recommended values (as arXiv:1902.07811 quotes them). On average r²SCAN's were 0.28 eV (5.9%) off, PBEsol's 0.20 eV (4.2%) and RPBE's 0.41 eV (8.7%), mostly too low, where our mark was 5%. Their changes between faces were 38 to 43% off, against a mark of 35%, though about 89% had the right sign.", "doubts": ["Some of these results are doubtful; see the notes after them."], "results": {"PBEsol": {"ballistic_conductance_along": {"[2-1-10]": {"in_quanta_of_2e2_over_h": 21.0, "per_area_of_the_cross_section_per_fOhm_m2": 1.29, "the_bulk's_per_fOhm_m2": 1.12, "over_the_bulk's": 1.15, "quanta_with_the_chemical_potential_shifted_by_eV": {"-0.2": 19.5, "-0.1": 20.7, "+0.1": 22.1, "+0.2": 22.5}, "percent_in_the_up_spin": 41, "conductivity_over_the_bulk's_if_all_states_had_one_lifetime": 1.11}}, "density_of_states_at_the_chemical_potential_per_eV_and_atom_of_the_conductor": 1.02, "the_bulk's_density_of_states": 0.832, "work_function_eV": 4.74, "excess_energy_eV_per_atom": 0.593, "excess_energy_per_nominal_surface_J_m2": 2.92, "moments_in_the_atoms'_spheres_muB": {"least": 1.54, "most": 1.79, "sum": 49.92}}, "r²SCAN": {"lengths_scaled_by": 1.0093, "ballistic_conductance_along": {"[2-1-10]": {"in_quanta_of_2e2_over_h": 19.7, "per_area_of_the_cross_section_per_fOhm_m2": 1.19, "the_bulk's_per_fOhm_m2": 1.06, "over_the_bulk's": 1.12, "quanta_with_the_chemical_potential_shifted_by_eV": {"-0.2": 17.7, "-0.1": 19.2, "+0.1": 20.7, "+0.2": 22.1}, "percent_in_the_up_spin": 50, "conductivity_over_the_bulk's_if_all_states_had_one_lifetime": 1.12}}, "density_of_states_at_the_chemical_potential_per_eV_and_atom_of_the_conductor": 0.794, "the_bulk's_density_of_states": 0.786, "work_function_eV": 4.59, "excess_energy_eV_per_atom": 0.537, "excess_energy_per_nominal_surface_J_m2": 2.59, "moments_in_the_atoms'_spheres_muB": {"least": 1.78, "most": 1.99, "sum": 55.94}}, "RPBE": {"lengths_scaled_by": 1.0247, "ballistic_conductance_along": {"[2-1-10]": {"in_quanta_of_2e2_over_h": 20.7, "per_area_of_the_cross_section_per_fOhm_m2": 1.21, "the_bulk's_per_fOhm_m2": 1.07, "over_the_bulk's": 1.14, "quanta_with_the_chemical_potential_shifted_by_eV": {"-0.2": 18.0, "-0.1": 20.2, "+0.1": 21.8, "+0.2": 22.3}, "percent_in_the_up_spin": 43, "conductivity_over_the_bulk's_if_all_states_had_one_lifetime": 1.11}}, "density_of_states_at_the_chemical_potential_per_eV_and_atom_of_the_conductor": 1.06, "the_bulk's_density_of_states": 0.903, "work_function_eV": 4.41, "excess_energy_eV_per_atom": 0.466, "excess_energy_per_nominal_surface_J_m2": 2.18, "moments_in_the_atoms'_spheres_muB": {"least": 1.62, "most": 1.84, "sum": 51.9}}}, "agreement_on_the_conductance_per_area": {"[2-1-10]": {"range_across_methods_as_percent_of_their_mean": 8, "it_is": "above the bulk's in every method"}}, "inside_the_wire": {"about": "In PBEsol. The shares of the conductance along [2-1-10] weigh each state by its projections on the atoms' spheres, which favour d orbitals.", "a_bond_joins_atoms_of_the_ideal_cut_within_A": 2.92, "percent_of_the_bulk's_bonds_lost": 17, "mean_change_in_a_bond's_length_percent": -1.0, "widest_distance_across_between_nuclei_A": 11.9, "percent_of_atoms_that_lost_a_bond": 53, "percent_of_the_conductance_on_those": 57}, "structure_in_PBEsol": {"repeat_A": [[2.454, 0.0, 0.0]], "currents'_directions": {"[2-1-10]": [1.0, 0.0, 0.0]}, "atoms_A": [["Co", 1.227, 5.096, 11.019], ["Co", 1.227, 6.504, 9.073], ["Co", 0.0, 4.402, 9.073], ["Co", 0.0, 7.198, 11.019], ["Co", 0.0, 2.982, 11.033], ["Co", 0.0, 8.618, 9.059], ["Co", 1.227, 6.495, 13.025], ["Co", 1.227, 5.105, 7.067], ["Co", 0.0, 4.379, 13.016], ["Co", 0.0, 7.221, 7.076], ["Co", 1.227, 2.264, 9.073], ["Co", 1.227, 9.336, 11.018], ["Co", 0.0, 8.605, 13.005], ["Co", 0.0, 2.995, 7.087], ["Co", 1.227, 2.253, 12.982], ["Co", 1.227, 9.347, 7.11], ["Co", 1.227, 5.107, 14.949], ["Co", 1.227, 6.493, 5.143], ["Co", 1.227, 0.903, 11.022], ["Co", 1.227, 10.697, 9.07], ["Co", 0.0, 7.202, 14.938], ["Co", 0.0, 4.398, 5.154], ["Co", 0.0, 3.027, 14.869], ["Co", 0.0, 8.573, 5.223], ["Co", 0.0, 0.232, 9.068], ["Co", 0.0, 11.368, 11.024], ["Co", 1.227, 0.912, 7.119], ["Co", 1.227, 10.688, 12.973], ["Co", 1.227, 9.299, 14.881], ["Co", 1.227, 2.301, 5.211]], "their_moments_muB": [1.55, 1.55, 1.54, 1.54, 1.59, 1.59, 1.61, 1.61, 1.62, 1.62, 1.63, 1.63, 1.6, 1.6, 1.71, 1.71, 1.69, 1.69, 1.76, 1.76, 1.67, 1.67, 1.76, 1.76, 1.67, 1.67, 1.76, 1.76, 1.79, 1.79]}, "notes_on_the_results": {"doubts": ["In PBEsol a start from larger moments didn't settle or gave no result."]}, "run_times": ["PBEsol relaxation of a bulk crystal, in VASP, 2 runs (2 atoms): 19 to 57 s each on 16 vCPUs (AMD EPYC).", "PBEsol bands of a bulk crystal, in VASP (2 atoms): 169 s on 16 vCPUs (AMD EPYC).", "r²SCAN relaxation of a bulk crystal, in VASP, 2 runs (2 atoms): 47 to 175 s each on 16 vCPUs (AMD EPYC).", "r²SCAN bands of a bulk crystal, in VASP (2 atoms): 511 s on 16 vCPUs (AMD EPYC).", "RPBE relaxation of a bulk crystal, in VASP, 2 runs (2 atoms): 31 to 58 s each on 16 vCPUs (AMD EPYC).", "RPBE bands of a bulk crystal, in VASP (2 atoms): 154 s on 16 vCPUs (AMD EPYC).", "PBEsol relaxation of a wire, in VASP, 3 runs (30 atoms): 855 to 2,515 s each on 32 vCPUs (AMD EPYC, Intel Xeon).", "PBEsol single point of a wire, in VASP, 5 runs (30 atoms): 868 to 5,053 s each on 32 vCPUs (AMD EPYC, Intel Xeon).", "single point or bands in VASP, with no result: 15,906 s on 32 vCPUs (AMD EPYC).", "PBEsol bands of a wire, in VASP (30 atoms): 4,693 s on 32 vCPUs (AMD EPYC).", "PBEsol single point of a bulk crystal, in VASP (2 atoms): 246 s on 16 vCPUs (AMD EPYC).", "r²SCAN bands of a wire, in VASP (30 atoms): 6,224 s on 32 vCPUs (Intel Xeon).", "r²SCAN single point of a wire, in VASP (30 atoms): 3,366 s on 32 vCPUs (Intel Xeon).", "r²SCAN single point of a bulk crystal, in VASP (2 atoms): 517 s on 16 vCPUs (AMD EPYC).", "RPBE bands of a wire, in VASP (30 atoms): 4,986 s on 32 vCPUs (AMD EPYC).", "RPBE single point of a wire, in VASP (30 atoms): 1,634 s on 32 vCPUs (AMD EPYC).", "RPBE single point of a bulk crystal, in VASP (2 atoms): 215 s on 16 vCPUs (Intel Xeon)."]}